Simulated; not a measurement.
{"formula": "V5O12", "space_group": "C2", "property": "refractive index and optical absorption", "method": {"name": "r²SCAN+U by independent particles, moved to HSE06's gap, without excitons, local fields, phonons or spin–orbit coupling", "program": "dft", "known_error": "We have no test on magnets, and in our tests on 54 other crystals with direct gaps over 1.2 eV, it missed the refractive index measured below the gap by 3% on average."}, "notes": ["HSE06 can hold up moments and open a false gap in a compound that is really a metal, as many with one d electron or a mixed valence are.", "The onsets share the error of HSE06's gap. In our tests on seven magnetic oxides of Ti or V, HSE06's gap was 0.9 to 2.2 eV wider than the measured one.", "Coordinates of k are in the reciprocal axes of the conventional cell.", "The remaining notes are on the crystal's structure and ground state.", "r²SCAN+U can choose the wrong magnetic order, or give one to a crystal that really has none.", "A U can give moments to a compound with one d electron that really has none, as it does the metal SrVO₃, and VO₂, whose ions really pair."], "caution": "Some of these results are doubtful; see the notes after them.", "values": {"refractive_index_at_long_wavelengths": 2.5, "electronic_permittivity": 6.24, "refractive_index_at_589_nm": 3.2, "refractive_index_at_589_nm_by_polarisation": {"along b": 2.7, "nearly perpendicular to the ab plane": 2.7, "at 4° from a": 4.19}, "birefringence_at_long_wavelengths": 0.141, "birefringence_at_589_nm": 1.489, "abbe_number": null, "onset_of_direct_absorption_at_1_per_μm_eV": 2.04, "onset_above_band_gap_eV": 0.04, "onset_of_direct_absorption_at_10_per_μm_eV": 2.13, "direct_absorption_at_589_nm_per_μm": 6.9, "efficiency_of_an_ideal_solar_cell_0.5_μm_thick_by_direct_absorption_percent": 20.1}, "structure": {"cell": {"a": 5.37, "b": 8.171, "c": 8.945, "beta": 95.15}, "sites": [["V", "2a", 0, 0, 0], ["V", "2a", 0, 0.3849, 0], ["V", "2b", 0, 0.8193, 0.5], ["V", "4c", 0.2083, 0.1686, 0.2809], ["O", "4c", 0.048, 0.1911, 0.8678], ["O", "4c", 0.0487, 0.6859, 0.3569], ["O", "4c", 0.1141, 0.0131, 0.3745], ["O", "4c", 0.166, 0.5182, 0.888], ["O", "4c", 0.1779, 0.331, 0.4018], ["O", "4c", 0.1841, 0.862, 0.8965]], "relaxed_in": "r²SCAN+U (U = 1 eV on V)", "starting_structure": "a calculated one from the Alexandria database"}, "ground_state": {"method": "r²SCAN+U", "program": "dft", "energy_above_hull_meV_per_atom": 109, "magnetic_order": "ferromagnetic", "kind_of_order_is_decided_in_this_method": false}, "notes_on_the_results": {"notes": ["Every transition is moved up by 1.24 eV, which makes the least direct gap 2.03 eV, as in HSE06. The band gap in HSE06 is 2.00 eV, and without phonons nothing is absorbed between the two.", "The transition across r²SCAN+U's least direct gap, at the zone-boundary point k = (0.5, 0.5, −0.5), is weak: its Kane energy 2|p|²/m is 0.03 eV, as a mean over polarisations. No transition at that point up to 3.0 eV higher has a mean Kane energy of 1 eV.", "The polarisations' onsets lie close together: their spread, from where one reaches 1 per μm to where all do, is 0.05 eV.", "Up to 9 eV, the mean ε₂, smoothed by 0.1 eV, has peaks of 3.6 at 2.3 eV, 8.3 at 5.2 eV and 7.0 at 7.9 eV.", "Light of 589 nm lies above the direct gap, so the index there is the real part of a complex one, which we haven't tested and which can change fast with the wavelength. The mean index doesn't rise from 656 nm to 486, where it is 2.80 and 2.28, so it has no Abbe number.", "The mean indices, the absorption, its onsets and the efficiency are from n and k averaged over the three principal polarisations, whose permittivities are the eigenvalues of the complex tensor. The electronic permittivity is the mean of those eigenvalues in the static limit, and so needn't be the mean index squared. At 589 nm the three polarisations have indices of 2.70, 2.71 and 4.19, and coefficients 4πk/λ of 1.5, 1.9 and 17 per μm. Where the polarisations differ much, a real film or powder can be far from their mean, depending on its grains' size and orientation.", "Sunlight (AM1.5G) offers 14.6 mA/cm² above the band gap of 2.00 eV, of which a film 500 nm thick on a mirror, with no reflection at its front, absorbs 12.9. With only the radiative loss of a perfect absorber with that gap, a film's efficiency would be 20.1%. That is as uncertain as the absorption near the edge.", "The shift exceeds the gap that it corrects, so the strength of the absorption near the edge is uncertain. Where that absorption is strong, the index is uncertain too, even at long wavelengths. In a magnet one shift for all transitions is crude, and those within an ion's own shell, which colour many such crystals, are missing.", "The remaining notes are on the crystal's structure and ground state.", "Another structure of this formula, one from the Materials Project in space group P2_1/c, lies 81 meV per atom below the crystal.", "The magnetic order is undecided, since the lowest states are too close to rank with confidence."]}, "run_times": {"this_property": ["HSE06 single point with band energies (17 atoms, 45 k-points, bands at 7 k-points, spin-polarised): 50 s on 16 vCPUs (AMD EPYC).", "r²SCAN+U single point with independent-particle optics (17 atoms, 240 k-points, 120-point k-mesh for the optics, 140 bands, k·p interpolation between the k-points, spin-polarised): 76 s on 16 vCPUs (AMD EPYC).", "r²SCAN+U single point with independent-particle optics (17 atoms, 240 k-points, 1 k-point for the optics, 47 empty bands, spin-polarised): 87 s on 16 vCPUs (AMD EPYC).", "Together these used 57 vCPU-minutes."]}}